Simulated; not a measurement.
{"formula": "Ca3CuAl3Sn2", "space_group": "P-62m", "property": "relaxed structure and formation energy", "method": {"name": "r²SCAN", "program": "dft", "known_error": "On alloys and other crystals with few anions or none in our tests, it missed measured formation enthalpies by 0.05 eV per atom and volumes by 1.5% on average. Its competing phases and elements may have used any of our builds. Put on one zero, their energies agreed within 0.13 meV per atom in nine of ten, but about one magnetic run in fifty ended in another state."}, "notes": ["A learned potential took the relaxation's first steps, and DFT finished it. No distortion of lower symmetry was looked for, except any that an order of spins or orbitals brings, so the crystal may be unstable against one.", "The values with spin–orbit coupling rest on a further run, with no atom moved. All the others leave it out.", "The hull is built from a list of measured and predicted phases of these elements, in the same method. Most of those were relaxed by a learned potential and then loosely by DFT, which in a few left the potential's cell as it was.", "In our tests the cohesive energies of 22 transition metals missed by 0.4 eV per atom on average, and a compound carries its elements' errors in proportion.", "The states at the Fermi level are averaged over about 0.1 eV.", "The formation energy is relative to fcc Ca, fcc Cu, fcc Al and grey Sn.", "Our list of phases has no other structure of this formula, so none was compared.", "r²SCAN puts grey tin, the reference for Sn, about 0.1 eV per atom too far below white tin, the metal (against the real difference in Mehl et al., arXiv:2010.07168). So a metal's formation energy can be about 0.1 eV too high for each Sn atom, as our fit to measured intermetallics also finds, with a wide scatter. That changes its energy above the hull only where elemental Sn is a competing phase."], "structure": {"cell": {"a": 7.264, "c": 4.462}, "sites": [["Ca", "3f", 0.4068, 0, 0], ["Cu", "1a", 0, 0, 0], ["Al", "3g", 0.7783, 0, 0.5], ["Sn", "2d", "1/3", "2/3", 0.5]], "relaxed_in": "r²SCAN", "before_relaxation": {"source": "a calculated one from the Alexandria database", "space_group": "P-62m", "cell": {"a": 7.324, "c": 4.476}, "sites": [["Ca", "3f", 0.4062, 0, 0], ["Cu", "1a", 0, 0, 0], ["Al", "3g", 0.7786, 0, 0.5], ["Sn", "2d", "1/3", "2/3", 0.5]]}}, "values": {"formation_energy_eV_per_atom": -0.461, "energy_above_hull_meV_per_atom": 68, "cohesive_energy_eV_per_atom": 3.51, "band_gap_eV": 0.0, "states_at_fermi_level_per_eV_per_atom": 0.25, "unenhanced_sommerfeld_coefficient_mJ_per_K2_per_mol_of_atoms": 0.6, "density_g_per_cm3": 4.09, "volume_Å3_per_atom": 22.66, "magnetic_order": "none", "formation_energy_with_spin_orbit_eV_per_atom": -0.462, "band_gap_with_spin_orbit_eV": 0.0, "states_at_fermi_level_with_spin_orbit_per_eV_per_atom": 0.25, "dimensions_of_bonding": 3, "is_polar": false, "nearest_neighbours_Å": {"Cu–Al": 2.75, "Al–Sn": 2.91, "Ca–Cu": 2.95}, "neighbours": {"Ca": "1 Cu at 2.95 Å, 4 Sn at 3.14 Å, 6 Al (4 at 3.40 and 2 at 3.50 Å) and 4 Ca at 3.82 Å", "Cu": "6 Al at 2.75 Å and 3 Ca at 2.95 Å", "Al": "2 Cu at 2.75 Å, 2 Al at 2.79 Å, 2 Sn at 2.91 Å and 6 Ca (4 at 3.40 and 2 at 3.50 Å)", "Sn": "3 Al at 2.91 Å and 6 Ca at 3.14 Å"}, "lowest_mixture_of_other_formulas": [{"formula": "CaCu2Al5", "space_group": "Immm", "share_of_atoms": 0.444, "formation_energy_eV_per_atom": -0.323, "structure_is_from": "Alexandria"}, {"formula": "CaSn", "space_group": "Cmcm", "share_of_atoms": 0.389, "formation_energy_eV_per_atom": -0.75, "structure_is_from": "the Materials Project"}, {"formula": "CaAl2", "space_group": "Fd-3m", "share_of_atoms": 0.083, "formation_energy_eV_per_atom": -0.363, "structure_is_from": "the Materials Project"}, {"formula": "Ca2Sn", "space_group": "Pnma", "share_of_atoms": 0.083, "formation_energy_eV_per_atom": -0.766, "structure_is_from": "the Materials Project"}], "energy_above_that_mixture_meV_per_atom": 68}, "notes_on_the_results": {"notes": ["No moments survive from a start with parallel spins.", "Its electrons could fill whole bands, but these overlap the next by at least 1.04 eV."]}, "run_times": {"relaxation_and_ground_state": ["The learned potential PET-MAD, first guess at the structure, which DFT may not use (9 atoms): 15 s on 4 vCPUs (AMD EPYC).", "r²SCAN single point, 4 runs (9 atoms): from 11 s (200 k-points, light settings) to 18 s (200 k-points, spin-polarised, light settings) on 4 vCPUs (AMD EPYC), summing to 63 s.", "r²SCAN relaxation (9 atoms, 225 k-points, 4 steps): 18 s on 4 vCPUs (AMD EPYC).", "r²SCAN single point with band energies (9 atoms, 324 k-points, bands at 116 k-points): 12 s on 16 vCPUs (AMD EPYC).", "r²SCAN single point with density of states (9 atoms, 112 k-points, 896-point k-mesh for the density of states): 17 s on 4 vCPUs (AMD EPYC).", "r²SCAN+SOC single point with density of states (9 atoms, 112 k-points, 896-point k-mesh for the density of states): 22 s on 16 vCPUs (AMD EPYC).", "Together these used 17 vCPU-minutes."]}}